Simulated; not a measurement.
{"formula": "CrMnIrAl", "space_group": "F-43m", "property": "magnetic ground state among collinear orders", "method": {"name": "r²SCAN", "program": "dft", "known_error": "On metals of V to Ni other than oxides and halides in our tests, it told rightly whether a magnet has a net moment or is an antiferromagnet in 82 of 96, made strong magnets' net moments 14% too large on average, and gave moments to 13 of 22 that have no magnetic order. Its competing phases and elements may have used any of our builds. Put on one zero, their energies agreed within 0.13 meV per atom in nine of ten, but about one magnetic run in fifty ended in another state."}, "notes": ["The moments are spins alone, and a site's is that within a sphere whose radius is about 0.4 of its atom's shortest bond.", "The values with spin–orbit coupling rest on a further run, with no atom moved and the spins started along c. All the others leave it out.", "The polarisation is averaged over about 0.1 eV.", "Moments that are too large can reverse the polarisation's sign, as they do in iron.", "In our tests r²SCAN made most magnetic metals' net moments too large, a few by over half. A weak moment can be several times too large, and even a large one may not be real."], "caution": "Some of these results are doubtful; see the notes after them.", "structure": {"cell": {"a": 6.033}, "sites": [["Cr", "4a", 0, 0, 0], ["Mn", "4c", 0.25, 0.25, 0.25], ["Ir", "4b", 0.5, 0.5, 0.5], ["Al", "4d", 0.75, 0.75, 0.75]], "relaxed_in": "r²SCAN", "starting_structure": "a calculated one from the Open Quantum Materials Database"}, "values": {"magnetic_order": "ferrimagnetic", "kind_of_order_is_decided_in_this_method": true, "net_moment_μB_per_formula_unit": 1.01, "magnetisation_T": 0.21, "site_moments_μB": {"Cr": -2.8, "Mn": 3.67, "Ir": 0.26}, "spin_polarisation_at_fermi_level_percent": 93, "with_spin_orbit": {"sizes_of_spin_moments_μB": {"Cr": 2.8, "Mn": 3.67, "Ir": 0.25}, "net_spin_moment_μB_per_formula_unit": 1.0}, "without_it_on_the_same_k_points": {"sizes_of_spin_moments_μB": {"Cr": 2.8, "Mn": 3.67, "Ir": 0.26}, "net_spin_moment_μB_per_formula_unit": 1.01}, "list_of_orders": [{"order": "the ground state's order (spins opposed in all of the Cr–Mn pairs at 2.64 Å, none of the Cr–Cr pairs at 4.31 Å and none of the Mn–Mn pairs at 4.31 Å)", "energy_meV_per_magnetic_atom": -341}, {"order": "spins opposed in 3/4 of the Cr–Mn pairs at 2.64 Å, half of the Cr–Cr pairs at 4.31 Å and half of the Mn–Mn pairs at 4.31 Å", "energy_meV_per_magnetic_atom": -227}, {"order": "spins opposed in 1/4 of the Cr–Mn pairs at 2.64 Å, half of the Cr–Cr pairs at 4.31 Å and half of the Mn–Mn pairs at 4.31 Å", "energy_meV_per_magnetic_atom": -194}, {"order": "parallel spins", "energy_meV_per_magnetic_atom": 0}]}, "ground_state": {"method": "r²SCAN", "program": "dft", "energy_above_hull_meV_per_atom": 0}, "notes_on_the_results": {"notes": ["By their coarse meshes of k-points, the list's energies can be several meV off.", "Spins are opposed in all of the Cr–Mn pairs at 2.61 Å.", "This is the lowest state found from seven collinear starts. The list's distances and energies, per Cr or Mn atom, are from rougher runs with fewer k-points, on the structure relaxed from parallel spins. With the two compared states relaxed and with the full k-points, this state lies 353 meV per Cr or Mn atom below parallel spins. The list leaves out further states, from −167 up.", "It isn't a half-metal: the minority spin has a gap of 0.29 eV, but the Fermi level lies 0.14 eV below it."]}}